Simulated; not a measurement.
{"formula": "CsNpF6", "space_group": "R-3", "property": "refractive index and optical absorption", "method": {"name": "r²SCAN by independent particles, moved to HSE06's gap, without excitons, local fields, phonons or spin–orbit coupling", "program": "dft", "known_error": "We have no test on magnets, and in our tests on 54 other crystals with direct gaps over 1.2 eV, it missed the refractive index measured below the gap by 3% on average."}, "notes": ["Spin–orbit coupling, which is left out, splits a partly filled f shell, and may change the gap and this spectrum markedly.", "The onsets share the error of HSE06's gap. We have no test on such magnets, and in our tests on four magnetic dioxides of actinides HSE06 missed the measured gap by 0.3 eV on average.", "Coordinates of k are in the reciprocal axes of the conventional cell.", "The remaining notes are on the crystal's structure and ground state.", "A partly filled 5f shell has several states in r²SCAN, and a calculation can end in one that is up to 0.1 eV per atom above the lowest, with another gap and another ranking of the magnetic orders.", "The ground state's moments on neptunium are the spins alone, without the orbital moments that spin–orbit coupling brings. The real moments on neptunium, and their order, may be quite different, or they may vanish.", "r²SCAN puts the filled 5f levels of neptunium too high and the empty ones too low, so the real gap may be much wider than r²SCAN's, as it was by 1.5 to 2 eV in our tests of three dioxides.", "With spin–orbit coupling a gap in r²SCAN is usually too narrow, so it needn't be nearer the real one than the gap without.", "r²SCAN can choose the wrong magnetic order, or give one to a crystal that really has none."], "caution": "Some of these results are doubtful; see the notes after them.", "structure": {"cell": {"a": 8.015, "c": 8.286}, "sites": [["Cs", "3a", 0, 0, 0], ["Np", "3b", 0, 0, 0.5], ["F", "18f", 0.0465, 0.2269, 0.6486]], "relaxed_in": "r²SCAN", "starting_structure": "a calculated one, made by putting other elements into a structure from the Materials Project or the Crystallography Open Database and relaxing it with the learned potential PET-OMat"}, "values": {"refractive_index_at_long_wavelengths": 1.54, "electronic_permittivity": 2.36, "refractive_index_at_589_nm": 1.55, "refractive_index_at_589_nm_by_polarisation": {"across c": 1.54, "along c": 1.56}, "birefringence_at_long_wavelengths": 0.022, "birefringence_at_589_nm": 0.023, "abbe_number": 57, "onset_of_direct_absorption_at_1_per_μm_eV": 6.38, "onset_above_band_gap_eV": 2.88, "onset_of_direct_absorption_at_10_per_μm_eV": 6.68, "direct_absorption_at_589_nm_per_μm": 0, "efficiency_of_an_ideal_solar_cell_0.5_μm_thick_by_direct_absorption_percent": 0.1}, "ground_state": {"method": "r²SCAN", "program": "dft", "energy_above_hull_meV_per_atom": 0, "magnetic_order": "ferromagnetic", "kind_of_order_is_decided_in_this_method": false}, "notes_on_the_results": {"notes": ["Every transition is moved up by 2.20 eV, which makes the least direct gap 3.50 eV, as in HSE06. That is also its band gap.", "The transition across r²SCAN's least direct gap, at the zone-boundary point k = (0.5, 0, 0.5), is forbidden or nearly so: its Kane energy 2|p|²/m is under 0.01 eV. No transition at that point up to 3.0 eV higher has a mean Kane energy of 1 eV.", "Direct absorption that is under 1 per μm, but can still matter in a thick piece, begins at the least direct gap of 3.50 eV.", "The polarisations' onsets lie close together: their spread, from where one reaches 1 per μm to where all do, is 0.04 eV.", "Up to 11 eV, the mean ε₂, smoothed by 0.1 eV, has 5 peaks, of which the lowest in energy and the most prominent are 1.3 at 6.8 eV, 1.5 at 7.2 eV, 2.5 at 8.3 eV and 2.9 at 9.1 eV.", "The shift exceeds the gap that it corrects, so the strength of the absorption near the edge is uncertain. Where that absorption is strong, the index is uncertain too, even at long wavelengths. In a magnet one shift for all transitions is crude, and those within an ion's own shell, which colour many such crystals, are missing. Its magnetic order, with its orbitals, has less symmetry than the given structure, and so adds to any difference between polarisations. Domains, or warmth, would average that part out. With Np, spin–orbit coupling could lower the edge by anything from almost nothing to about 1.2 eV, and no value from this spectrum is corrected for that. If p, d or f levels of Np form a band edge, spin–orbit coupling mixes them, which can brighten a weak or forbidden transition, though not one that parity forbids. r²SCAN misplaces the f levels of Np, so the transitions from or to them are unreliable.", "The remaining notes are on the crystal's structure and ground state.", "The magnetic order is undecided, since the lowest states are too close to rank with confidence.", "A distortion to a lower symmetry strains the crystal by up to 2.8% and shifts atoms by up to 0.04 Å, which is averaged out in the structure that is given."]}, "run_times": {"this_property": ["HSE06 single point with band energies, 2 runs (8 atoms, 48 k-points, bands at 4 k-points, spin-polarised): 6.3 to 7.1 min each on 16 vCPUs (AMD EPYC).", "PBEsol+U single point, 2 runs (8 atoms, 16 k-points, spin-polarised): 6 to 13 s each on 4 vCPUs (AMD EPYC).", "PBEsol+U search for the lowest filling of the orbitals (8 atoms, 16 k-points, spin-polarised, light settings): 22 s on 4 vCPUs (AMD EPYC).", "r²SCAN single point with independent-particle optics, 2 runs (8 atoms, 280 k-points, spin-polarised): 44 s (1 k-point for the optics, 24 empty bands) and 5.9 min (43 empty bands, k·p interpolation between the k-points) on 16 vCPUs (AMD EPYC).", "Together these used 5.4 vCPU-hours."]}}